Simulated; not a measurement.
{"formula": "C2H9N2O5PTi", "space_group": "P2_1/c", "property": "band gap", "method": {"name": "HSE06, without phonons or spin–orbit coupling, but for the values that name the coupling", "program": "dft"}, "notes": ["Coordinates of k are in the reciprocal axes of the conventional cell."], "structure": {"cell": {"a": 9.211, "b": 7.218, "c": 9.914, "beta": 100.44}, "sites": [["N", "4e", 0.0058, 0.2158, 0.1212], ["N", "4e", 0.3507, 0.5959, 0.0733], ["H", "4e", 0.0382, 0.5824, 0.3706], ["H", "4e", 0.0699, 0.2549, 0.2144], ["H", "4e", 0.0687, 0.2074, 0.0453], ["H", "4e", 0.0732, 0.5098, 0.9028], ["H", "4e", 0.1482, 0.6325, 0.1358], ["H", "4e", 0.1901, 0.6671, 0.8381], ["H", "4e", 0.2232, 0.6667, 0.5748], ["H", "4e", 0.3387, 0.044, 0.5621], ["H", "4e", 0.3998, 0.6369, -0.0065], ["Ti", "4e", 0.4891, 0.137, 0.2323], ["C", "4e", 0.118, 0.6503, 0.9133], ["C", "4e", 0.2059, 0.6852, 0.0565], ["P", "4e", 0.289, 0.1319, 0.9135], ["O", "4e", 0.1201, 0.1251, 0.8731], ["O", "4e", 0.328, 0.1511, 0.0708], ["O", "4e", 0.3442, 0.1943, 0.3489], ["O", "4e", 0.3582, 0.5463, 0.3686], ["O", "4e", 0.4501, 0.6324, 0.7709]], "relaxed_in": "r²SCAN+U+rVV10 (U = 1.4 eV on Ti)", "starting_structure": "a measured one from the Crystallography Open Database"}, "values": {"band_gap_eV": 4.92, "gap_type": "direct", "valence_top_at": "zone-boundary point k = (0.5, 0, 0)", "conduction_bottom_at": "zone-boundary point k = (0.5, 0, 0)", "least_direct_gap_eV": 4.92, "band_gap_with_spin_orbit_eV": 4.92}, "ground_state": {"method": "r²SCAN+U+rVV10", "program": "dft", "energy_above_hull_meV_per_atom": 38, "band_gap_eV": 3.88, "magnetic_order": "none"}, "notes_on_the_results": {"notes": ["Spin–orbit coupling doesn't change the gap in r²SCAN on this structure, and so is taken not to change HSE06's."], "on_the_method": {"known_error": "In our tests on 35 oxides of early transition metals to which it gave over 4 eV, HSE06's gap was always wider than the measured one, mostly an edge of absorption, by 1.0 eV on average."}}, "run_times": {"this_property": ["HSE06 single point with band energies (80 atoms, 12 k-points, bands at 6 k-points): 49 s on 32 vCPUs (Intel Xeon).", "r²SCAN single point, 2 runs (80 atoms): 10 s (18 k-points) and 29 s (60 k-points) on 16 vCPUs (Intel Xeon).", "r²SCAN single point with band energies, 3 runs (80 atoms, 18 k-points): from 21 s (bands at 29 k-points) to 63 s (bands at 70 k-points) on 16 vCPUs (Intel Xeon), summing to 1.8 min.", "r²SCAN+SOC single point with band energies (80 atoms, 18 k-points, with a search for the band edges over many further k-points): 51 s on 16 vCPUs (Intel Xeon).", "Together these used 79 vCPU-minutes.", "Of these, the runs added for a hybrid functional (methods run: HSE06) used 26 vCPU-minutes.", "Of these, the runs added for a study of the band edges with spin–orbit coupling (methods run: r²SCAN, r²SCAN+SOC) used 53 vCPU-minutes.", "A calculation may also rest on runs that weren't added for it."]}}